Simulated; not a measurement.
{"formula": "Ti3Ga", "space_group": "I4/mmm", "property": "relaxed structure and formation energy", "method": {"name": "r²SCAN", "program": "dft", "known_error": "On alloys and other crystals with few anions or none in our tests, it missed measured formation enthalpies by 0.05 eV per atom and volumes by 1.5% on average. Its competing phases and elements may have used any of our builds. Put on one zero, their energies agreed within 0.13 meV per atom in nine of ten, but about one magnetic run in fifty ended in another state."}, "notes": ["A learned potential took the relaxation's first steps, and DFT finished it. No distortion of lower symmetry was looked for, except any that an order of spins or orbitals brings, so the crystal may be unstable against one.", "The hull is built from a list of measured and predicted phases of these elements, in the same method. Most of those were relaxed by a learned potential and then loosely by DFT, which in a few left the potential's cell as it was.", "In our tests the cohesive energies of 22 transition metals missed by 0.4 eV per atom on average, and a compound carries its elements' errors in proportion.", "The states at the Fermi level are averaged over about 0.1 eV.", "A label such as Ti1 counts that element's sites, in the structure's order.", "The formation energy is relative to ω-Ti (lower in r²SCAN than its usual form) and α-Ga.", "The relaxed crystal is itself among the listed phases, one from the Materials Project."], "caution": "Some of these results are doubtful; see the notes after them.", "values": {"formation_energy_eV_per_atom": -0.341, "energy_above_hull_meV_per_atom": 5, "cohesive_energy_eV_per_atom": 4.56, "band_gap_eV": 0.0, "states_at_fermi_level_per_eV_per_atom": 0.68, "unenhanced_sommerfeld_coefficient_mJ_per_K2_per_mol_of_atoms": 1.61, "density_g_per_cm3": 5.41, "volume_Å3_per_atom": 16.38, "magnetic_order": "antiferromagnetic", "kind_of_order_is_decided_in_this_method": true, "net_moment_μB_per_formula_unit": 0.0, "dimensions_of_bonding": 3, "is_polar": false, "nearest_neighbours_Å": {"Ti–Ga": 2.76, "Ti–Ti": 2.76}, "neighbours": {"Ti1": "4 Ga at 2.76 Å and 8 Ti at 2.90 Å [cuboctahedron]", "Ti2": "8 Ti (4 at 2.76 and 4 at 2.90 Å) and 4 Ga at 2.90 Å [cuboctahedron]", "Ga": "12 Ti (4 at 2.76 and 8 at 2.90 Å) [cuboctahedron]"}, "shortest_distances_of_other_pairs_Å": {"Ga–Ga": 3.91}, "lowest_mixture_of_other_formulas": [{"formula": "Ti2Ga", "space_group": "P6_3/mmc", "share_of_atoms": 0.75, "formation_energy_eV_per_atom": -0.46, "structure_is_from": "the Materials Project"}, {"formula": "Ti", "share_of_atoms": 0.25}], "energy_above_that_mixture_meV_per_atom": 4}, "measured": ["Measured on Ti3Ga (P63/mmc): volume 16.54 Å³/atom (diffraction)."], "structure": {"cell": {"a": 3.907, "c": 8.586}, "sites": [["Ti", "2a", 0, 0, 0], ["Ti", "4d", 0, 0.5, 0.25], ["Ga", "2b", 0, 0, 0.5]], "relaxed_in": "r²SCAN", "before_relaxation": {"source": "a calculated one from the Open Quantum Materials Database", "space_group": "I4/mmm", "cell": {"a": 3.903, "c": 8.503}, "sites": [["Ti", "2a", 0, 0, 0], ["Ti", "4d", 0, 0.5, 0.25], ["Ga", "2b", 0, 0, 0.5]]}}, "notes_on_the_results": {"notes": ["The crystal lies 5 meV per atom above another structure of this formula, a measured one (COD 1523233) in space group P6_3/mmc. That structure has a formation energy of −0.346 eV per atom and 16.2 Å³ per atom, and is listed with 8 atoms in its primitive cell. On its own mesh of k-points, that structure's gap is zero in r²SCAN.", "DFT often gives a metal weak moments that the real one lacks, so this one's may not be real.", "In its magnetic order, a distortion strains the crystal by up to 0.8% and shifts atoms by up to 0.01 Å, which is averaged out in the structure that is given."]}, "run_times": {"relaxation_and_ground_state": ["The learned potential PET-MAD, first guess at the structure, which DFT may not use (4 atoms): 10 s on 4 vCPUs (Intel Xeon).", "r²SCAN single point (4 atoms, 128 k-points, spin-polarised): 14 s on 4 vCPUs (Intel Xeon).", "r²SCAN relaxation (4 atoms, 600 k-points, spin-polarised, 6 steps): 17 s on 4 vCPUs (AMD EPYC).", "r²SCAN relaxation, 2 runs (spin-polarised): 8 s (8 atoms, 288 k-points, 6 steps) and 16 s (4 atoms, 3,200 k-points, 5 steps) on 16 vCPUs (AMD EPYC).", "r²SCAN single point, 10 runs (light settings): from 8 s (4 atoms, 512 k-points) to 23 s (8 atoms, 256 k-points, spin-polarised) on 4 vCPUs, summing to 2.4 min.", "r²SCAN single point (8 atoms, 1,600 k-points, spin-polarised): 21 s on 16 vCPUs (AMD EPYC).", "r²SCAN single point with band energies (8 atoms, 1,600 k-points, bands at 429 k-points, spin-polarised): 22 s on 16 vCPUs (AMD EPYC).", "Together these used 30 vCPU-minutes."]}}